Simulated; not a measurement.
{"formula": "Zn2Fe3VO8", "space_group": "C2/m", "property": "refractive index and optical absorption", "method": {"name": "r²SCAN+U by independent particles, moved to HSE06's gap, without excitons, local fields, phonons or spin–orbit coupling", "program": "dft", "known_error": "We have no test on magnets, and in our tests on 54 other crystals with direct gaps over 1.2 eV, it missed the refractive index measured below the gap by 3% on average."}, "notes": ["In a magnet one shift for all transitions is crude, and those within an ion's own shell, which colour many such crystals, are missing.", "HSE06 can hold up moments and open a false gap in a compound that is really a metal, as many with one d electron or a mixed valence are.", "The onsets share the error of HSE06's gap. In our tests on 44 magnetic insulators of 3d metals, HSE06 missed the measured gap, mostly an edge of absorption, by 0.7 eV on average, and was usually too wide.", "The remaining notes are on the crystal's structure and ground state.", "In our tests on oxides, the gap in r²SCAN with a U missed measured ones by 0.5 eV on average, and was about as often too wide as too narrow.", "r²SCAN+U can choose the wrong magnetic order, or give one to a crystal that really has none.", "With a U, an order of the d orbitals can distort a crystal far more than it really does."], "caution": "The crystal's structure or ground state is in some doubt; see the notes after the results.", "structure": {"cell": {"a": 10.323, "b": 5.95, "c": 5.955, "beta": 124.81}, "sites": [["Zn", "4i", 0.3736, 0, 0.1227], ["Fe", "2a", 0, 0, 0], ["Fe", "4f", 0.25, 0.25, 0.5], ["V", "2c", 0, 0, 0.5], ["O", "4i", 0.238, 0, 0.2571], ["O", "4i", 0.2421, 0, 0.7215], ["O", "8j", 0.0087, 0.2288, 0.2628]], "relaxed_in": "r²SCAN+U (U = 2.5 eV on Fe and 1 eV on V)", "starting_structure": "a guess, made by putting other elements into another crystal's structure, and relaxing or resizing it with learned potentials"}, "values": {"refractive_index_at_long_wavelengths": 2.21, "electronic_permittivity": 4.86, "refractive_index_at_589_nm": 2.63, "refractive_index_at_589_nm_by_polarisation": {"at 46° from c": 2.32, "along b": 2.43, "at 11° from a": 3.15}, "birefringence_at_long_wavelengths": 0.096, "birefringence_at_589_nm": 0.836, "abbe_number": null, "onset_of_direct_absorption_at_1_per_μm_eV": 2.08, "onset_above_band_gap_eV": 0.31, "onset_of_direct_absorption_at_10_per_μm_eV": 2.46, "direct_absorption_at_589_nm_per_μm": 2.3, "efficiency_of_an_ideal_solar_cell_0.5_μm_thick_by_direct_absorption_percent": 17.6}, "ground_state": {"method": "r²SCAN+U", "program": "dft", "energy_above_hull_meV_per_atom": 0, "magnetic_order": "antiferromagnetic", "kind_of_order_is_decided_in_this_method": false}, "notes_on_the_results": {"notes": ["Every transition is moved up by 0.94 eV, which makes the least direct gap 2.01 eV, as in HSE06. The band gap in HSE06 is 1.78 eV, and without phonons nothing is absorbed between the two.", "The transition across r²SCAN+U's least direct gap is weak: its Kane energy 2|p|²/m is 0.01 eV, as a mean over polarisations. No transition at that point up to 3.0 eV higher has a mean Kane energy of 1 eV.", "Some polarisation reaches 1 per μm at 2.02 eV, and at 2.20 eV all of them do, a spread of 0.18 eV. The first polarisation lies along b and the last at 48° from c, 90° apart. In between, the strongest absorption falls back to 0.75 per μm, at 2.07 eV.", "Up to 9 eV, the mean ε₂, smoothed, has peaks of 1.7 at 2.5 eV, 1.9 at 3.7 eV and 5.2 at 6.8 eV.", "Light of 589 nm lies above the direct gap, so the index there is the real part of a complex one, which we haven't tested and which can change fast with the wavelength. The mean index doesn't rise from 656 nm to 486, where it is 2.39 and 2.24, so it has no Abbe number.", "The mean indices, the absorption, its onsets and the efficiency are from n and k averaged over the three principal polarisations, whose permittivities are the eigenvalues of the complex tensor. The electronic permittivity is the mean of those eigenvalues in the static limit, and so needn't be the mean index squared. At 589 nm the three polarisations have indices of 2.32, 2.43 and 3.15, and coefficients 4πk/λ of 0.09, 0.47 and 6.2 per μm. The onsets that are given for single polarisations are for linear ones, which needn't be these. Where the polarisations differ much, a real film or powder can be far from their mean, depending on its grains' size and orientation.", "Sunlight (AM1.5G) offers 20.3 mA/cm² above the band gap of 1.78 eV, of which a film 500 nm thick on a mirror, with no reflection at its front, absorbs 13.1 by direct transitions. With only the radiative loss of a perfect absorber with that gap, a film's efficiency would be 17.6%.", "The remaining notes are on the crystal's structure and ground state.", "The crystal's structure is within 0.1 Å of space group R-3m.", "The crystal's relaxation began in space group R-3m with 14 atoms in the primitive cell, and didn't keep that symmetry.", "The magnetic order is undecided, since the lowest states are too close to rank with confidence.", "The gap depends on the order: in r²SCAN+U and on the same k-points, another state, with a net moment of 13.0 μB per formula unit, has a gap that is 0.40 eV narrower."]}, "run_times": {"this_property": ["HSE06 single point with band energies (28 atoms, 24 k-points, bands at 3 k-points, spin-polarised): 2.0 min on 16 vCPUs (AMD EPYC).", "r²SCAN+U single point with independent-particle optics, 2 runs (28 atoms, 147 k-points, spin-polarised): 2.6 min (1 k-point for the optics, 75 empty bands) and 46 min (111 empty bands) on 16 vCPUs (AMD EPYC).", "Together these used 14 vCPU-hours."]}}